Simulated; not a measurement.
{"material": "amorphous SiO₂/largely crystalline HfO₂ with an oxide layer of Ra", "family": "dipole layers between amorphous silica and largely crystalline hafnia", "design": {"dopant": "Ra", "codopant": null, "share": 50}, "added_cations_1e14_per_cm2": {"Ra": 7.26}, "method": "Learned potentials made this structure. NEP89 quenched the two films, and PET-MAD relaxed them, and then, with every mass set to 25 u, melted the middle of the stack at 5000 K, held it at 3200 K for 4.5 ps, cooled it to 1400 K in 9 ps and then to 100 K, and relaxed it. r²SCAN at 500 eV (PAW, Γ point, dipole correction) then relaxed it for up to 12 steps, towards 0.12 eV/Å. Atoms tagged 0 stayed where the potentials put them, and those tagged 2 moved as one body. The undoped stacks' and crystalline oxides' values were calculated beforehand in the DFT code, with the same PAW files. A threshold shift is the vacuum step of a blank, which is the same stack with a layer of HfO₂, less this stack's.", "check_against_measurements": "This method missed its check: for six elements, differences between mean shifts were 0.32 V off, where 0.25 was allowed and predicting no change gives 0.44. That supports a large change's direction, and not its size. The other quantities are unchecked. No measured shift was compared for Ra.", "limits": "There is no silicon channel, gate metal or fixed charge, and the layer was put at the interface by hand. The potentials have no explicit long-range electrostatics. PET-MAD's energies favour large dipoles more than r²SCAN's do, so it probably exaggerates differences between layers. The slab's free faces can set its gap. The melt's height is fixed by an assumed volume for each oxide, which the added thickness mostly repeats.", "note": "This is one small glass. Its step scatters from glass to glass by 0.6 to 1.2 V, depending on the layer, so only the mean of many is a prediction. A state's shares are as the DFT code divides it among the atoms, and another division would give other shares.", "zero_of_the_shifts": "The blank only adds HfO₂ to HfO₂, which should shift nothing, yet its vacuum step lies 0.26 ± 0.05 V from that of the stack with no layer, for an unknown cause. So the zero of these shifts is unsure by about that much, and those from the blank were mostly more negative than the measured ones.", "threshold_shift_of_all_cells_V": {"mean": -1.057, "standard_error": 0.083, "cells": 127, "mean_from_the_stack_with_no_layer": -0.793}, "r2SCAN": {"vacuum_step_hafnia_less_silica_eV": -0.263, "slab_gap_eV": 3.535, "highest_filled_state_shares": {"O": 0.92, "Si": 0.0, "Hf": 0.02, "Ra": 0.07}, "lowest_empty_state_shares": {"O": 0.61, "Si": 0.06, "Hf": 0.1, "Ra": 0.23}, "threshold_shift_V": -0.754, "largest_force_left_eV_per_angstrom": 0.484, "dopants": {"Ra": {"effective_coordination_number": 5.7, "oxygen_bond_angstrom": 2.765, "share_of_its_oxygens_on_Si": 0.34, "share_of_its_oxygens_on_Hf": 0.74}}, "Si_O_Si_bridges": 45, "oxygens_on_one_Si": 6, "O_O_bonds": 0}, "structure_from_the_learned_potentials": {"cell_angstrom": [10.5, 10.5, 30.0], "elements": "O Si O O O Si Si Si Si O O Si O O O O Si O O O O O O Si O Si O O O O O Si O O O O Si O O Si O O Si O Si Si O O O Si Si Si Si O Si Si O Si O O O Si Si O O O O O O O O O O Hf O O O Hf Hf Hf O O O Hf O O O O Hf Hf Hf Hf O Hf Hf O O O O O Hf Hf O O O Hf Hf Hf O O O O O O O Hf O O O O O O O Hf O O Hf Hf Hf O O Hf O O O O Hf O O O O O O Hf Ra Ra Ra O O Ra O Ra O Ra O O O Ra O Ra", "tags": "1001110111111100000110001101011101111010101110000101000111010000011100012222111221212111111121221122212122212222111211122112121221112211221122121111111111111111", "positions_angstrom": [[4.798, 9.664, 11.984], [4.524, 10.298, 5.847], [1.972, 4.996, 6.393], [2.254, 9.516, 12.182], [1.527, 3.552, 10.076], [3.43, 10.405, 11.522], [3.104, 3.962, 6.964], [8.806, 5.474, 11.397], [6.014, 9.168, 10.918], [0.911, 8.464, 10.16], [9.571, 4.066, 11.112], [0.514, 3.413, 11.322], [3.382, 1.388, 12.17], [7.45, 2.58, 9.923], [4.598, 0.019, 7.485], [3.506, 0.895, 5.184], [0.924, 6.164, 6.859], [7.426, 4.479, 6.241], [9.435, 8.549, 8.557], [2.694, 5.737, 10.946], [6.906, 8.157, 11.69], [1.912, 10.171, 6.789], [0.801, 6.593, 8.428], [9.848, 1.529, 6.192], [8.706, 5.616, 13.034], [8.405, 4.947, 14.602], [3.828, 8.836, 5.623], [8.302, 1.157, 12.073], [4.62, 3.964, 6.296], [1.155, 4.376, 12.523], [4.112, 3.539, 10.704], [10.359, 7.502, 9.378], [3.237, 8.404, 8.142], [6.594, 0.132, 10.427], [4.258, 3.09, 16.413], [2.877, 6.098, 13.703], [0.945, 8.703, 11.732], [7.57, 10.186, 7.441], [5.901, 2.132, 11.991], [2.565, 8.672, 6.668], [10.211, 9.735, 12.133], [9.697, 3.078, 6.598], [7.058, 1.524, 11.035], [4.171, 3.538, 13.407], [2.926, 4.396, 9.988], [2.15, 1.126, 6.067], [9.974, 0.565, 7.505], [9.91, 5.659, 6.475], [6.497, 2.114, 6.828], [4.356, 2.727, 12.093], [7.138, 0.727, 6.257], [9.679, 0.591, 11.355], [8.919, 4.444, 6.946], [8.658, 4.427, 8.565], [4.135, 9.626, 8.77], [7.346, 4.119, 9.442], [5.269, 8.742, 9.541], [1.962, 5.869, 12.447], [6.092, 4.233, 8.443], [0.923, 7.227, 12.448], [2.488, 2.455, 6.963], [8.942, 10.105, 8.323], [6.124, 3.7, 6.899], [1.508, 7.546, 6.185], [8.492, 1.073, 5.412], [7.325, 5.132, 10.739], [9.202, 0.246, 9.85], [9.522, 6.645, 10.511], [3.309, 4.565, 8.429], [6.03, 0.002, 5.311], [0.724, 1.404, 5.335], [3.369, 0.015, 9.907], [3.692, 2.857, 22.998], [5.442, 3.974, 23.279], [0.196, 5.384, 22.797], [5.436, 5.344, 24.748], [5.563, 5.904, 16.09], [8.594, 8.369, 19.068], [7.267, 4.185, 19.832], [7.195, 1.39, 24.389], [7.193, 0.134, 22.807], [1.635, 1.488, 21.152], [1.941, 0.094, 24.761], [9.76, 5.22, 17.286], [7.19, 8.108, 22.99], [3.063, 10.212, 18.93], [1.901, 9.347, 21.188], [5.326, 8.221, 17.885], [3.312, 0.5, 20.794], [7.56, 0.62, 20.782], [0.312, 2.975, 20.271], [6.0, 3.937, 16.535], [3.681, 5.384, 22.797], [1.449, 10.219, 17.754], [8.946, 3.972, 23.282], [8.939, 5.347, 24.749], [5.651, 4.215, 21.173], [8.27, 8.591, 17.097], [8.948, 0.095, 24.759], [5.443, 0.095, 24.762], [5.44, 9.225, 23.289], [5.282, 7.808, 19.806], [3.689, 0.133, 22.805], [0.024, 9.232, 18.958], [0.195, 2.857, 23.0], [3.686, 6.636, 24.383], [1.943, 3.975, 23.286], [4.03, 4.202, 20.138], [0.194, 0.135, 22.801], [0.189, 8.109, 22.993], [5.446, 2.537, 24.808], [1.935, 7.788, 24.812], [9.321, 1.472, 20.91], [9.619, 6.638, 18.672], [5.212, 9.514, 20.959], [3.694, 1.388, 24.389], [7.842, 4.305, 17.847], [0.484, 1.249, 19.023], [7.429, 10.11, 19.113], [1.945, 2.537, 24.816], [5.44, 7.785, 24.811], [0.18, 3.863, 18.434], [9.07, 4.071, 20.826], [7.188, 6.638, 24.378], [0.751, 5.951, 16.274], [7.185, 5.383, 22.793], [6.655, 7.561, 16.414], [8.941, 9.225, 23.285], [0.195, 1.386, 24.389], [1.955, 4.129, 20.85], [7.092, 7.083, 19.77], [0.224, 10.466, 20.671], [7.197, 2.858, 22.995], [8.936, 7.787, 24.81], [6.05, 8.57, 14.947], [4.058, 2.156, 19.987], [1.938, 9.225, 23.286], [3.688, 8.108, 22.998], [3.865, 6.366, 19.808], [5.354, 4.297, 18.596], [1.939, 5.345, 24.759], [8.944, 2.538, 24.816], [8.955, 9.338, 21.092], [0.189, 6.639, 24.382], [2.101, 3.082, 15.056], [5.472, 6.251, 13.119], [1.109, 6.724, 20.556], [1.054, 0.905, 16.255], [6.968, 4.24, 14.561], [10.385, 8.134, 15.136], [0.274, 1.803, 11.574], [3.156, 6.566, 16.969], [6.773, 2.021, 16.256], [5.175, 0.837, 17.879], [9.512, 4.026, 15.35], [1.837, 8.671, 16.659], [7.01, 2.24, 19.751], [6.386, 0.507, 14.228], [8.331, 6.281, 15.608], [9.149, 1.719, 17.15]]}, "structure_after_r2SCAN": {"cell_angstrom": [10.5, 10.5, 30.0], "elements": "O Si O O O Si Si Si Si O O Si O O O O Si O O O O O O Si O Si O O O O O Si O O O O Si O O Si O O Si O Si Si O O O Si Si Si Si O Si Si O Si O O O Si Si O O O O O O O O O O Hf O O O Hf Hf Hf O O O Hf O O O O Hf Hf Hf Hf O Hf Hf O O O O O Hf Hf O O O Hf Hf Hf O O O O O O O Hf O O O O O O O Hf O O Hf Hf Hf O O Hf O O O O Hf O O O O O O Hf Ra Ra Ra O O Ra O Ra O Ra O O O Ra O Ra", "tags": "1001110111111100000110001101011101111010101110000101000111010000011100012222111221212111111121221122212122212222111211122112121221112211221122121111111111111111", "positions_angstrom": [[4.843, 9.766, 11.954], [4.524, 10.298, 5.847], [1.972, 4.996, 6.393], [2.286, 9.552, 12.143], [1.502, 3.569, 10.033], [3.454, 10.46, 11.49], [3.104, 3.962, 6.964], [8.824, 5.524, 11.398], [6.024, 9.181, 10.913], [0.921, 8.491, 10.138], [9.578, 4.104, 11.129], [0.52, 3.443, 11.315], [3.32, 1.468, 12.042], [7.493, 2.555, 9.847], [4.598, 0.019, 7.485], [3.506, 0.895, 5.184], [0.924, 6.164, 6.859], [7.426, 4.479, 6.241], [9.435, 8.549, 8.557], [2.561, 5.87, 10.787], [6.883, 8.099, 11.618], [1.912, 10.171, 6.789], [0.801, 6.593, 8.428], [9.848, 1.529, 6.192], [8.819, 5.804, 12.99], [8.684, 5.399, 14.659], [3.828, 8.836, 5.623], [8.288, 1.194, 12.034], [4.62, 3.964, 6.296], [1.212, 4.422, 12.47], [4.063, 3.737, 10.797], [10.371, 7.519, 9.377], [3.237, 8.404, 8.142], [6.668, 0.087, 10.331], [4.381, 4.334, 16.477], [3.011, 6.076, 13.51], [0.964, 8.746, 11.708], [7.57, 10.186, 7.441], [5.856, 2.135, 11.784], [2.565, 8.672, 6.668], [10.235, 9.776, 12.121], [9.697, 3.078, 6.598], [7.071, 1.491, 10.952], [4.397, 3.351, 13.52], [2.865, 4.472, 9.974], [2.15, 1.126, 6.067], [9.974, 0.565, 7.505], [9.91, 5.659, 6.475], [6.497, 2.114, 6.828], [4.347, 2.754, 12.063], [7.138, 0.727, 6.257], [9.676, 0.623, 11.351], [8.919, 4.444, 6.946], [8.658, 4.427, 8.565], [4.135, 9.626, 8.77], [7.352, 4.115, 9.454], [5.255, 8.751, 9.536], [1.977, 5.938, 12.344], [6.092, 4.233, 8.443], [0.958, 7.288, 12.448], [2.488, 2.455, 6.963], [8.942, 10.105, 8.323], [6.124, 3.7, 6.899], [1.508, 7.546, 6.185], [8.492, 1.073, 5.412], [7.342, 5.124, 10.748], [9.238, 0.255, 9.833], [9.527, 6.662, 10.468], [3.309, 4.565, 8.429], [6.03, 0.002, 5.311], [0.724, 1.404, 5.335], [3.356, 0.033, 9.865], [4.306, 3.362, 23.065], [6.056, 4.479, 23.347], [0.809, 5.889, 22.865], [6.049, 5.85, 24.816], [5.998, 6.606, 16.086], [9.216, 8.818, 19.155], [7.841, 4.77, 19.918], [7.809, 1.896, 24.456], [7.806, 0.639, 22.874], [2.213, 1.99, 21.132], [2.555, 0.6, 24.828], [10.223, 5.725, 17.367], [7.803, 8.613, 23.057], [3.498, 10.949, 18.915], [2.506, 9.851, 21.258], [5.941, 8.717, 18.051], [3.89, 1.002, 20.826], [8.21, 1.188, 20.869], [0.852, 3.469, 20.286], [6.267, 4.589, 16.696], [4.294, 5.89, 22.865], [1.886, 10.716, 17.746], [9.559, 4.478, 23.349], [9.552, 5.853, 24.816], [6.244, 4.742, 21.273], [8.892, 8.978, 17.219], [9.561, 0.6, 24.826], [6.056, 0.601, 24.829], [6.053, 9.731, 23.356], [5.885, 8.213, 19.929], [4.303, 0.638, 22.872], [0.638, 9.663, 19.063], [0.808, 3.363, 23.067], [4.299, 7.141, 24.45], [2.556, 4.48, 23.353], [4.593, 4.679, 20.274], [0.808, 0.64, 22.868], [0.802, 8.614, 23.06], [6.06, 3.043, 24.876], [2.548, 8.293, 24.88], [9.942, 1.999, 21.099], [10.221, 7.08, 18.812], [5.78, 9.986, 20.965], [4.307, 1.894, 24.456], [8.312, 4.95, 17.935], [0.875, 1.737, 19.074], [8.187, 10.672, 19.189], [2.559, 3.043, 24.883], [6.054, 8.29, 24.878], [0.668, 4.341, 18.441], [9.651, 4.588, 20.908], [7.801, 7.143, 24.445], [1.196, 6.378, 16.279], [7.799, 5.889, 22.861], [7.187, 8.167, 16.42], [9.554, 9.731, 23.352], [0.808, 1.892, 24.456], [2.52, 4.608, 20.897], [7.704, 7.507, 19.909], [0.819, 10.958, 20.723], [7.81, 3.364, 23.062], [9.549, 8.293, 24.877], [6.674, 9.477, 15.167], [4.741, 2.65, 20.159], [2.552, 9.731, 23.353], [4.302, 8.614, 23.066], [4.406, 6.86, 19.95], [5.869, 4.862, 18.743], [2.553, 5.851, 24.827], [9.557, 3.044, 24.883], [9.564, 9.846, 21.195], [0.802, 7.145, 24.45], [2.206, 3.758, 15.191], [5.63, 6.344, 13.258], [1.672, 7.215, 20.677], [1.202, 1.284, 16.254], [7.236, 4.703, 14.715], [10.898, 8.631, 15.174], [0.264, 1.838, 11.552], [3.61, 6.952, 17.177], [6.879, 2.685, 16.486], [5.902, 1.064, 18.133], [9.821, 4.496, 15.381], [2.393, 9.185, 16.697], [7.676, 2.798, 19.82], [6.293, 1.399, 14.375], [8.736, 6.823, 15.51], [9.426, 2.265, 17.246]]}, "run_times": ["melt and quench of 2 cells with the learned potential PET-MAD, 64 runs (160 atoms): 1,939 to 7,159 s each on 4 vCPUs (AMD EPYC, Intel Xeon).", "r²SCAN relaxation, 127 runs (160 atoms): 325 to 2,593 s each on 16 vCPUs (AMD EPYC, Intel Xeon).", "HSE06 single point, 4 runs (160 atoms): 514 to 801 s each on 16 vCPUs (AMD EPYC, Intel Xeon)."]}